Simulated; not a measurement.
{"fragment": "Al(C2H5)", "formula": "AlC2H5", "face": "θ-CuAl₂(001)", "about": "Part of a network of reactions for the thermal atomic layer deposition of CuAl2 on itself. The slab was cut from the crystal at rev-vdW-DF2's lattice (a = 6.044, c = 4.870 Å), and is 7.1 Å thick, with its lowest 55% of atoms held and Al outermost. In rev-vdW-DF2 it had the lowest surface energy of 29 endings of 9 low-index faces that aren't polar, each in its smallest cell, at chemical potentials midway between those of the film's equilibria with its two neighbouring solids. In rev-vdW-DF2's tests of this slab with Cl, CO and an adatom, a finer k-mesh than the energies' moved an energy of adsorption by up to 0.07 eV (5.8%), a wider cell (where the site was the same) by 0.02 eV (1.8%), and more held layers by 0.10 eV (8.0%), where the percentages are of those energies' mean size. The film is taken to be this form of the crystal, though it may grow in another, or be amorphous.", "method": "Plane-wave PAW DFT. rev-vdW-DF2 made the structures and vibrations, from starts that learned potentials proposed, and r²SCAN+rVV10, optB88-vdW and RPBE are single points on those structures. optB88-vdW is close kin to rev-vdW-DF2, so their agreement shows little, and RPBE has no dispersion, so it binds large fragments too weakly. A star marks what is adsorbed. Each fragment is alone in its cell on a clean face, where a film that grows is crowded and rough. Energies are electronic, with no zero-point energy unless they say so. The slab is Al64Cu24, with its lowest 48 atoms held, in a cell of 1.46 nm² by 25 Å, with a dipole correction. Its k-mesh is 3×3 for structures and 3×3 for energies, which are extrapolated from a Gaussian smearing of 0.2 eV. Each energy had a search for lower electronic states. rev-vdW-DF2's also tested for a magnet, and the other methods have spin only where it found one. Free molecules and solids were relaxed in rev-vdW-DF2 too, in cells and meshes of their own, and each method has one cutoff for them and the slab. Atoms count as bonded within 1.22 times the sum of their covalent radii plus 0.1 Å, and hollows of different stacking aren't told apart. Wavenumbers are with the slab held still, so by the reduced mass the stretch of a bond to one of its atoms is too low, by up to about half where that atom is much the lighter.", "search": "The learned potential PET-MAD relaxed 112 starts, which were made by docking it at random sites. It then tried 64 changes to the lowest. Another learned potential relaxed 144 more starts. DFT relaxed 5 of the proposed structures.", "known_errors": ["Against 9 binding energies of H, O and small molecules on Ru, Rh and Ir, derived from measurements, the mean absolute error was 0.33 eV (29% of the mean size) in rev-vdW-DF2, 0.49 (43%) in r²SCAN+rVV10, 0.33 (29%) in optB88-vdW and 0.29 (25%) in RPBE. In rev-vdW-DF2, all of them were too strong. RPBE's error is mostly that of NH₃ and two alkanes, which it binds too weakly or not at all. In rev-vdW-DF2, 7 differences between them of over 0.2 eV (0.61 on average) were 25% off, and 100% had the right sign. So rev-vdW-DF2 missed our pass mark (0.2 eV and 25%, with differences under 50% off and 85% right in sign). Trends between faces are barely tested. No measured case had a halogen, a precursor or a large ligand, or was on Mo or a compound.", "In all 26 whole reactions that were checked against tabulated enthalpies (of metal halides, carbonyls and RuO₄), all four methods put the way from the gaseous precursor to the film too far uphill, by a mean 1.6 to 1.9 eV a molecule (47% to 57% of the mean size). Their spread doesn't show this error, and how it's shared among the steps is unknown.", "A random 75 early fragments were searched again, about three times as hard and from another seed. In rev-vdW-DF2 that found a state over 0.1 eV lower (3% of a mean formation energy) in 6 of them, by at most 0.8 eV. The larger ones among them had had about 50 to 65 starts on PET-MAD, where later ones have 112."], "first_starts_that_became_something_else_on_PET-MAD": {"Al* + C2H5*": 2}, "formation_energy_eV": {"reaction": "Al(solid) + 2 CH4(g) → Al(C2H5)* + 1.5 H2(g)", "rev-vdW-DF2": 1.13, "r²SCAN+rVV10": 1.25, "optB88-vdW": 1.03, "RPBE": 1.56, "range": "0.53 eV, 43% of their mean size (0.22 eV without RPBE)", "signs": "agree"}, "in_rev-vdW-DF2": {"bonded": "Al to 4 Al and 1 Cu", "bonds_to_the_slab_Å": {"Al1–Cu(s)": [2.5], "Al1–Al(s)": [2.66, 2.67, 2.84, 2.86]}, "own_bonds_Å": {"Al1–C2": 2.0, "C2–H3": 1.1, "C2–H4": 1.1, "C2–C5": 1.53, "C5–H6": 1.1, "C5–H7": 1.1, "C5–H8": 1.1}, "bader_charge_e": 0.35, "bader_charges_e": {"Al1": 1.02, "C2": -0.64, "H3": -0.01, "H4": -0.01, "C5": 0.03, "H6": -0.01, "H7": -0.02, "H8": -0.02}, "work_function_eV": {"clean": 4.06, "with_it": 4.07}, "d_band_centre_of_the_bonded_atoms_when_clean_eV": -3.8, "largest_move_of_a_slab_atom_Å": 0.18, "wavenumbers_cm-1": "35 45 62 123 140 173 229 258 562 588 895 929 984 1144 1208 1358 1395 1440 1446 2914 2922 2959 2969 2983", "poses_and_their_eV_above_it_on_the_structures_mesh": [["Al to 4 Al and 1 Cu", 0.0], ["Al to 4 Al", 0.06]], "structure_Å": "Al1 0.00 0.00 1.49; C2 0.64 0.14 3.38; H3 -0.27 0.24 3.99; H4 1.08 -0.84 3.64; C5 1.62 1.28 3.67; H6 1.91 1.30 4.74; H7 1.18 2.26 3.44; H8 2.54 1.18 3.08; Cu(s) 0.14 0.02 -1.00; Al(s) 1.00 2.20 0.01; Al(s) 2.28 -0.91 0.02; Al(s) -2.05 1.04 0.15; Al(s) -0.90 -2.13 0.15"}, "run_times": ["a search for a fragment's poses with the learned potential PET-MAD (96 atoms): 680 s on 16 vCPUs (AMD EPYC).", "relaxations with a learned potential, and not DFT (96 atoms): 26 s on one shared H100.", "rev-vdW-DF2 relaxation of a slab, 6 runs (88 to 96 atoms): 45 to 523 s each on 16 vCPUs (AMD EPYC, Intel Xeon).", "rev-vdW-DF2 single point on a slab, with a search for lower electronic states, 4 runs (88 to 96 atoms): 29 to 349 s each on 16 vCPUs (AMD EPYC).", "r²SCAN+rVV10 single point on a slab, with a search for lower electronic states, 2 runs (88 to 96 atoms): 112 to 239 s each on 16 vCPUs (AMD EPYC).", "optB88-vdW single point on a slab, with a search for lower electronic states, 2 runs (88 to 96 atoms): 32 to 59 s each on 16 vCPUs (AMD EPYC).", "RPBE single point on a slab, with a search for lower electronic states, 2 runs (88 to 96 atoms): 34 to 57 s each on 16 vCPUs (AMD EPYC).", "rev-vdW-DF2 force constants of an adsorbate by finite differences in the DFT code, 2 runs (96 atoms): 898 to 994 s each on 16 vCPUs (AMD EPYC)."]}